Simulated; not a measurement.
{"formula": "ScVO4", "space_group": "I4_1/amd", "property": "point defect", "of": {"defect": "F on O's site"}, "method": {"name": "HSE06 supercell at one k-point, with the atoms relaxed from where r²SCAN left them after a search in PBEsol, and corrected for its size, with r²SCAN's changes of energy in a larger supercell of 192 atoms", "program": "VASP 6.6.1, with our DFT code for the band gap and the permittivities, and pydefect 0.10.1 for the correction", "known_error": "Twenty donors' levels were 0.13 eV from measured ones on average, but the eight deeper than 0.1 eV were 0.3 off and the worst 1.2; those tests had no larger supercell and no relaxation in the hybrid."}, "notes": ["Charges from +1 to −1 were calculated, in a supercell of 72 atoms whose images lie 9.6 Å apart. There, at one mean-value k-point, away from Γ, VASP relaxed seven defect structures with PBEsol, and then, with r²SCAN, the best at each charge that the defect held. A relaxation stops, often at its first step in the second functional, once it is predicted to gain under 4 meV more in the first or 8 meV in the second, and that gain is counted. One that runs out of steps may have up to 50 meV left. The size correction (after Kumagai and Oba) uses a static permittivity of 13 to 28 by axis.", "Only the nearest neighbours are listed, so longer bonds may be left out.", "In such a compound of V, HSE06's gap may be too wide as well as too narrow, and the levels' depths err with it.", "The remaining notes are on the crystal's structure and ground state.", "In our tests on thirteen oxides of pentavalent V, the gap in r²SCAN was from 13% narrower than the measured one to 30% wider, and more often wider."], "caution": "Some of these results are doubtful; see the notes after them.", "values": {"host_band_gap_eV": 4.24, "stable_charges": [1, 0], "further_charges_may_be_stable": true, "transition_levels": [{"charges": "+1/0", "above_valence_band_eV": 3.02, "below_conduction_band_eV": 1.22}], "capture_of_a_carrier": {"charge_before": 0, "captures": "hole", "zero_phonon_line_eV": 3.02, "relaxation_energy_eV": 1.37, "mean_phonon_energy_meV": 82, "huang_rhys_factor": 16.8, "classical_barrier_to_nonradiative_capture_eV": 0.49, "emission_peak_if_radiative_eV": 1.65, "emission_width_at_300_K_eV": 0.82}}, "structure": {"origin_choice": 2, "cell": {"a": 6.781, "c": 6.116}, "sites": [["Sc", "4a", 0, 0.75, 0.125], ["V", "4b", 0, 0.25, 0.375], ["O", "16h", 0, 0.0571, 0.197]], "relaxed_in": "r²SCAN", "starting_structure": "a measured one from the Crystallography Open Database"}, "ground_state": {"method": "r²SCAN", "program": "our DFT code", "energy_above_hull_meV_per_atom": 0, "magnetic_order": "none"}, "notes_on_the_results": {"notes": ["VASP then relaxed the perfect cell and three of the defect's structures in HSE06, on the same lattice. The perfect cell's atoms moved by up to 0.01 Å, which gained 0.13 eV, and the defect's structures were given the same moves beforehand. The valence-band top is the perfect cell's highest level, moved by r²SCAN's step from its k-point to the true top. The gap of 4.24 eV is HSE06's by our DFT code on r²SCAN's structure, plus the 0.08 eV by which relaxing widened it at the cell's k-point.", "With r²SCAN, VASP also relaxed the states that are stable or nearly so in a larger supercell, of 192 atoms whose images lie 13.6 Å apart, and corrected them likewise. That changed their energies by +0.02 eV at +1 and −0.04 eV at 0. HSE06 wasn't run in that cell, and its energies at those charges are given the same changes.", "As the Fermi level rises through the gap, the defect's charge goes from +1 to 0. (+1/0) lies 3.02 eV above the valence-band top and 1.22 eV below the conduction-band bottom. No negative state was found to be stable in the gap (but no starting structure put a second electron into the first one's distortion).", "Counting from the valence-band top, the study from r²SCAN's energies, in HSE06's gap of 4.16 eV on r²SCAN's structure, has (+1/0) at 3.02 eV. That study's energy at a charge of 0 isn't plain r²SCAN's, whose self-interaction tends to spread a carrier. The trapped electron's energy is taken from its orbital, as calculated in the same structure without that carrier.", "At a charge of +1, it has 1 V at 1.82 Å and 1 Sc at 2.20 Å, where O had 1 V at 1.69 Å and 1 Sc at 2.14 Å. At a charge of 0, with one unpaired electron and 87% of the atoms' spin on one V, it has 1 V at 1.90 Å and 2 Sc at 2.16 to 2.44 Å, where O had 1 V at 1.69 Å and 2 Sc at 2.14 to 2.37 Å.", "The defect's own relaxation in HSE06 gained 0.00 eV at +1 and 0.03 eV at 0. With self-interaction taken out, the study in r²SCAN traps an electron 1.14 eV from the conduction-band bottom, at a charge of 0. Methods can differ by half an eV or more on such a carrier, even on one structure.", "At a charge of 0 the defect can capture a hole from the valence-band top, which frees 3.02 eV. The atoms then move, by 2.4 amu^½ Å in mass-weighted distance, and give 1.37 eV to phonons, so the emission peaks at 1.65 eV. Of that relaxation, 0.32 eV is the correction for the cell's size, mostly for the ions' polarisation beyond it. The motion and its forces are only those within the cell. By the forces that set off that motion, the phonons' mean energy is 82 meV, and so the Huang–Rhys factor is 17. That makes the band 0.79 eV wide at half its height in the cold, and 0.82 eV at 300 K. The two states' parabolas cross 0.49 eV up, which is the classical barrier to capture without light. Any error in HSE06's gap passes into these energies. Stiff modes rule the phonons' mean energy, so the Huang–Rhys factor is a lower bound. In our one test, HSE06 put the emission of C in GaN 0.6 eV too low.", "At a charge of −1 the extra electrons spread widely from each of the search's usual starting structures that settled in PBEsol, whose conduction band lies too low. So three distorted starting structures were relaxed again at a k-point where that band lies 0.33 eV higher. None gave a settled structure with those electrons localised in the gap. A DX centre isn't ruled out."]}, "run_times": {"this_property": ["Our DFT code, r²SCAN single point (12 atoms, 4×4×4 k-mesh): 4 s on 4 vCPUs (Intel Xeon).", "Our DFT code, HSE06 single point (12 atoms, 32 k-points): 7 s on 16 vCPUs (AMD EPYC).", "Our DFT code, r²SCAN single point with band energies (12 atoms, 5×5×5 k-mesh, bands at 4 k-points): 4 s on 4 vCPUs (Intel Xeon).", "Our DFT code, r²SCAN DFPT Γ-point phonons, permittivity and Born charges with their ground state (12 atoms, 4×4×4 k-mesh, further k-points of its own for the field's response): 4 s on one H100 GPU.", "pydefect, finite-size charge corrections, 14 runs: 2 to 4 s each on 4 vCPUs (AMD EPYC), summing to 38 s.", "Its runs, timed or not, include those on the perfect crystal, and the semilocal search for the defect's structures."]}}